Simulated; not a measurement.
{"formula": "KCoF3", "space_group": "Pm-3m", "property": "the elastic constants, and the bulk, shear and Young's moduli", "method": {"name": "small strains, starting from the crystal as relaxed in MS2", "program": "VASP 6.6.1", "run_in": "MS2", "as_run": ["VASP strained the relaxed crystal, in MS2."], "in_general": "The cell is strained slightly along each independent direction, its atoms are relaxed, and the elastic constants are read from the stresses, in the ground state's own method and magnetic order. The moduli are Hill's means for a dense polycrystal at 0 K. They say how a perfect crystal gives at first, and nothing of when it yields or breaks. Our DFT code, VASP or ABINIT gives the forces and stresses, and our own scripts fit the constants to them. Outside our DFT code they also relax the atoms, and they correct VASP's stress for its cutoff."}, "notes": ["VASP strained the relaxed crystal, in MS2."], "structure": {"cell": {"a": 4.063}, "sites": [["K", "1a", 0, 0, 0], ["Co", "1b", 0.5, 0.5, 0.5], ["F", "3c", 0, 0.5, 0.5]], "relaxed_in": "MS2", "starting_structure": "a measured one from the Crystallography Open Database"}, "values": {"bulk_modulus_in_GPa": null, "shear_modulus_in_GPa": null, "Young's_modulus_in_GPa": null}, "notes_on_the_results": {"notes": ["Stiffness: no result. This state's structure is not its own minimum, so it has no elastic constants."]}}